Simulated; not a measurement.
{"formula": "AgSe2", "space_group": "Pa-3", "property": "electric field gradients and quadrupole couplings", "method": {"name": "r²SCAN", "program": "dft", "known_error": "In our tests on 74 crystals, 83 quadrupole couplings of various elements lay typically 10% from the measured ones, and within 25% four times in five, though small ones can be far off."}, "notes": ["The gradients are for atoms at rest. Vzz is the tensor's principal value of largest size."], "caution": "Some of these results are doubtful; see the notes after them.", "structure": {"cell": {"a": 6.518}, "sites": [["Ag", "4a", 0, 0, 0], ["Se", "8c", 0.3976, 0.3976, 0.3976]], "relaxed_in": "r²SCAN", "starting_structure": "a calculated one, made by putting other elements into a structure from the Materials Project or the Crystallography Open Database and relaxing it with the learned potential PET-OMat"}, "values": {"sites": {"Ag": {"Vzz_1e21_V_per_m2": 0.87, "asymmetry": 0.0, "Vzz_axis": "along ⟨111⟩"}, "Se": {"Vzz_1e21_V_per_m2": 38.4, "asymmetry": 0.0}}}, "ground_state": {"method": "r²SCAN", "program": "dft", "energy_above_hull_meV_per_atom": 0, "magnetic_order": "none"}, "notes_on_the_results": {"notes": ["Among the atoms of Ag, Vzz lies along 4 different directions.", "By Löwdin's projections, Ag's d orbitals hold 9.77 electrons, and dxy + dx²−y² − (dxz + dyz)/2 − dz² is 0.00, with z along the axis of Vzz. These counts move charge from anions to cations, so they compare only between sites with like neighbours, and to about 0.03 electron. A positive imbalance makes Vzz more positive, but uneven p orbitals, which aren't counted, often outweigh it.", "At Se, a coarser mesh of k-points may change the gradient by up to a quarter, or by 0.04 × 10²¹ V/m² where it is small."]}, "run_times": {"this_property": ["r²SCAN single point with electric field gradients, 2 runs (12 atoms): 10 s (432 k-points) and 14 s (686 k-points) on 4 vCPUs (AMD EPYC).", "r²SCAN single point (12 atoms, 432 k-points): 17 s on 4 vCPUs (AMD EPYC).", "Together these used 2.7 vCPU-minutes."]}}